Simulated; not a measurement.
{"formula": "GaRhSe3", "space_group": "Pnma", "property": "effective masses", "method": {"name": "r²SCAN+rVV10 without spin–orbit coupling or phonons, as the bare bands' conductivity masses, averaged over each edge's carriers at 300 K", "program": "The DFT code and BoltzTraP2 26.3.1", "known_error": "We have no test on the edges of a gap that may lie between d levels, whose masses depend strongly on the functional."}, "notes": ["A carrier's mass is the harmonic mean over directions.", "The distance to the next band is the least at one k-point, among the states within 0.1 eV of the edge.", "Coordinates of k are in the reciprocal axes of the conventional cell.", "The remaining notes are on the crystal's structure and ground state.", "The gap in r²SCAN+rVV10 is typically 20 to 30% too narrow, by our tests."], "caution": "Some of these results are doubtful; see the notes after them.", "values": {"electron_mass_mₑ": 0.97, "electron_masses_by_direction_mₑ": {"along b": 0.76, "along a": 0.83, "along c": 1.7}, "electron_density_of_states_mass_mₑ": 2.8, "effective_density_of_conduction_states_at_300_K_per_cm3": 1.2e+20, "conduction_bottom_at": "near k = (0.45, 0.27, 0)", "distance_to_the_next_conduction_band_eV": 0.0, "hole_mass_mₑ": 1.7, "hole_masses_by_direction_mₑ": {"along b": 1.1, "along a": 1.9, "along c": 3.0}, "hole_density_of_states_mass_mₑ": 3.7, "effective_density_of_valence_states_at_300_K_per_cm3": 1.8e+20, "valence_top_at": "near k = (0, 0.05, 0)", "distance_to_the_next_valence_band_eV": 0.0}, "structure": {"cell": {"a": 10.032, "b": 3.766, "c": 12.448}, "sites": [["Ga", "4c", 0.236, 0.25, 0.2031], ["Rh", "4c", 0.407, 0.25, 0.8916], ["Se", "4c", 0.2617, 0.25, 0.3938], ["Se", "4c", 0.4123, 0.25, 0.6867], ["Se", "4c", 0.4323, 0.25, 0.0902]], "relaxed_in": "r²SCAN+rVV10", "starting_structure": "a calculated one from the Alexandria database"}, "ground_state": {"method": "r²SCAN+rVV10", "program": "dft", "energy_above_hull_meV_per_atom": 9, "magnetic_order": "none"}, "notes_on_the_results": {"notes": ["HSE06 puts the conduction bottom at Γ, so the electrons' masses may differ from these.", "HSE06 puts the valence top at zone-boundary point k = (0, 0, 0.5), so the holes' masses may differ from these."]}, "run_times": {"this_property": ["r²SCAN+rVV10 single point with band energies, 6 runs (20 atoms, 20 k-points): from 15 s (bands at 32 k-points) to 61 s (bands at 320 k-points) on 16 vCPUs (AMD EPYC), summing to 3.9 min.", "r²SCAN+rVV10 single point with band energies (20 atoms, 20 k-points, bands at 1 k-point): 18 s on 4 vCPUs (AMD EPYC).", "BoltzTraP2, band interpolation and Boltzmann transport (20 atoms, 13 bands, 541 irreducible k-points): 16 s on 4 vCPUs (AMD EPYC).", "Together these used 65 vCPU-minutes."]}}